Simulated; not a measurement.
{"formula": "Sc2SiSe", "space_group": "P4/mmm", "property": "orbital make-up of the electronic states", "method": {"name": "r²SCAN, with Löwdin's projections of the states", "program": "our DFT code", "known_error": "In our tests on 61 crystals, our DFT code and VASP agreed within 0.05 eV on a centre and 1 point on a share nine times in ten, but another choice of orbitals often changes a share by 10 to 60% of itself, and typically moves a centre by 0.1 eV, or by 0.3 for an early metal's d and 0.7 for a metal's p."}, "notes": ["Our DFT code projects the states on free atoms' orbitals, made orthogonal by Löwdin's method, and our own script averages over energy, so counts and shares are approximate.", "A shell's centre is the mean energy of the middle 80% of its filled states, over all its element's atoms, and its marks are the means around their 10% and 90% points. Its count includes its share of the bonds, so a formally empty shell has one too.", "Energies are from the Fermi level, and states are counted down to −17 eV. A shell may have gaps between its marks, so its centre is a mean and needn't be a level. Weight in a distant band can pull a mark far out, and the centre too.", "Densities of states are of both spins, and are converged to about 5%, except beside narrow peaks and in dips. Those at the Fermi level are averaged over about 0.1 eV, so beside a steep edge they take in its tail.", "The rest of the states lies in shells that aren't named, such as most elements' outer s, or in no orbital, as between the atoms. Most metals' empty p shells aren't projected on, so their neighbours' counts and shares take in part of that weight.", "The d shell of Sc is wide enough to take in part of the neighbours' states, so its weight in the filled states and at the Fermi level can be too high.", "These states are calculated without spin–orbit coupling, which would split Se 4p."], "structure": {"cell": {"a": 3.87, "c": 5.448}, "sites": [["Sc", "1a", 0, 0, 0], ["Sc", "1d", 0.5, 0.5, 0.5], ["Si", "1b", 0, 0, 0.5], ["Se", "1c", 0.5, 0.5, 0]], "relaxed_in": "r²SCAN", "starting_structure": "a calculated one from the Alexandria database"}, "values": {"filled_shells": {"Sc 3d": {"electrons_per_atom": 1.9, "centre_eV": -2.49, "lower_mark_eV": -6.7, "upper_mark_eV": -0.6}, "Si 3p": {"electrons_per_atom": 3.3, "centre_eV": -1.66, "lower_mark_eV": -3.8, "upper_mark_eV": -0.7}, "Se 4p": {"electrons_per_atom": 4.7, "centre_eV": -4.57, "lower_mark_eV": -5.6, "upper_mark_eV": -3.1}}, "states_at_the_fermi_level_per_eV_per_atom": 0.22, "mean_states_per_eV_per_atom_in_ranges_from_the_fermi_level": {"−1.5 to 0 eV": 0.49, "−0.3 to 0 eV": 0.2, "0 to 0.3 eV": 0.24, "0 to 1.5 eV": 0.46}, "shares_at_the_fermi_level_percent": {"Sc 3d": 64, "Si 3p": 28, "Se 4p": 3, "the rest": 5}, "states_at_the_fermi_level_per_eV_per_atom_of_its_element": {"Sc 3d": 0.28, "Si 3p": 0.25, "Se 4p": 0.029}}, "ground_state": {"method": "r²SCAN", "program": "our DFT code", "energy_above_hull_meV_per_atom": 70, "magnetic_order": "none"}, "notes_on_the_results": {"notes": ["Within 1.5 eV of the Fermi level the density of states, per eV and atom and averaged over about 0.1 eV, is highest (0.91) at the upper end of that range. Within 1.5 eV of the Fermi level it is lowest (0.19) at −0.10 eV.", "The remaining notes are on the crystal's structure and ground state.", "Another structure of this formula, one from Alexandria in space group Cmcm, lies 67 meV per atom below the crystal."]}, "run_times": {"this_property": ["Our DFT code, r²SCAN single point with density of states (4 atoms, 567 k-points, 3,468-point k-mesh for the density of states): 18 s on 4 vCPUs (Intel Xeon)."]}}